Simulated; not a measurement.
{"formula": "K2YbCuCl6", "space_group": "Fm-3m", "property": "magnetic ground state among collinear orders", "method": {"name": "r²SCAN+rVV10", "program": "dft", "known_error": "On compounds of Ce, Yb and the actinides in our tests, it told rightly whether a magnet has a net moment or is an antiferromagnet in 29 of 41, and gave moments to 30 of 43 that have no magnetic order. Its competing phases and elements may have used any of our builds. Put on one zero, their energies agreed within 0.13 meV per atom in nine of ten, but about one magnetic run in fifty ended in another state."}, "notes": ["The moments are spins alone, and a site's is that within a sphere whose radius is about 0.4 of its atom's shortest bond.", "The values with spin–orbit coupling rest on a further run, with no atom moved and the spins started along c. All the others leave it out.", "r²SCAN+rVV10 can give a metal moments that are too large, or that the real one lacks, and can choose the wrong order."], "caution": "Some of these results are doubtful; see the notes after them.", "structure": {"cell": {"a": 10.095}, "sites": [["K", "8c", 0.25, 0.25, 0.25], ["Yb", "4a", 0, 0, 0], ["Cu", "4b", 0.5, 0.5, 0.5], ["Cl", "24e", 0.2571, 0, 0]], "relaxed_in": "r²SCAN+rVV10", "starting_structure": "a guess, made by putting other elements into another crystal's structure, and relaxing or resizing it with learned potentials"}, "values": {"magnetic_order": "ferromagnetic", "kind_of_order_is_decided_in_this_method": false, "net_moment_μB_per_formula_unit": 1.0, "magnetisation_T": 0.045, "site_moments_μB": {"Yb": 0.61, "Cu": 0.28}, "spin_polarisation_at_fermi_level_percent": -100, "whole_band_gap_of_the_insulating_spin_eV": 4.06, "with_spin_orbit": {"sizes_of_spin_moments_μB": {"Yb": 0.53, "Cu": 0.26}, "net_spin_moment_μB_per_formula_unit": 0.89}, "without_it_on_the_same_k_points": {"sizes_of_spin_moments_μB": {"Yb": 0.61, "Cu": 0.28}, "net_spin_moment_μB_per_formula_unit": 1.0}, "list_of_orders_from_another_structure_or_filling": [{"order": "parallel spins", "energy_meV_per_magnetic_atom": 0}, {"order": "spins opposed in 2/3 of the Cu–Cu pairs at 7.12 Å and 1/3 of the Cu–Yb pairs at 5.05 Å", "energy_meV_per_magnetic_atom": 4.6}, {"order": "spins opposed in 2/3 of the Cu–Cu pairs at 7.12 Å and 2/3 of the Cu–Yb pairs at 5.05 Å", "energy_meV_per_magnetic_atom": 22}, {"order": "spins opposed in all of the Cu–Cu pairs at 7.12 Å and half of the Cu–Yb pairs at 5.05 Å", "energy_meV_per_magnetic_atom": 36}, {"order": "Cu opposed to Yb (spins opposed in none of the Cu–Cu pairs at 7.12 Å and all of the Cu–Yb pairs at 5.05 Å)", "energy_meV_per_magnetic_atom": 138}]}, "ground_state": {"method": "r²SCAN+rVV10", "program": "dft", "energy_above_hull_meV_per_atom": 31}, "notes_on_the_results": {"notes": ["By their coarse meshes of k-points, the list's energies can be several meV off.", "The runs in the list of orders had another structure, spin state or filling of the orbitals than the ground state, so their energies don't measure the coupling of its spins.", "The polarisation is averaged over about 0.1 eV, and is negative since it favours the minority spin.", "r²SCAN binds trivalent Yb too weakly, by about 0.6 eV for each Yb atom beyond its usual error, and divalent YbCl₂ by 0.4, in our tests against measurement. It also puts Yb's filled 4f levels too high, which narrows the gap of a compound of divalent Yb or closes it. r²SCAN binds monovalent Cu in halides too weakly against divalent Cu and the metal, by 0.3 to 0.5 eV for each Cu atom in our tests against measurement. So it makes the real CuCl, CuBr and CuI unstable, and halides with less Cu too stable.", "The magnetic order is undecided, since the lowest states are too close to rank with confidence. One of them has opposed spins and no net moment, and the values are for another.", "This is the lowest state found from 16 collinear starts. The list's distances and energies, per Yb, are from rougher runs with fewer k-points, on one structure close to the final one. With the two compared states relaxed and with the full k-points, the best other state lies 2.3 meV per Yb higher. The list leaves out further states, from +33 up.", "Parallel spins gain 96 meV per Yb on leaving the crystal's symmetry, under which the electrons share a degenerate level's orbitals equally. That comes from filling some of those orbitals rather than others, together with the distortion, and mostly from the filling if the atoms hardly move.", "A distortion to a lower symmetry strains the crystal by up to 0.5% and shifts atoms by up to 0.03 Å, which is averaged out in the structure that is given.", "It is a half-metal, with its gap in the majority spin.", "With an open 4f shell on Yb, the crystal may really have a gap: in our tests r²SCAN left none in NaYbS₂, to which HSE06 gave 2.2 eV."]}}